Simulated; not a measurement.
{"formula": "YScPd2Sb2", "space_group": "Pm", "property": "Bader charges", "method": {"name": "r²SCAN, with Bader's analysis of the density", "program": "our DFT code", "known_error": "In our tests on over 100 crystals, our DFT code's and VASP's mean charges of an element differed by 0.01 e in the median, and by about 0.3 e at most, in perchlorates, where our DFT code's match a calculation with all the electrons."}, "notes": ["Sites are numbered by element in the order of the structure's list, and are given only where an element's atoms differ by 0.05 e or more.", "A Bader charge is not an oxidation state: in a salt it's usually smaller, and in an alloy it also counts how the atoms share the space.", "Our own script averages the atoms' charges, and gives any maximum of the density on a bond between two like atoms of a non-metal or metalloid to those atoms.", "The values leave out spin–orbit coupling."], "caution": "The crystal's structure or ground state is in some doubt; see the notes after the results.", "values": {"mean_charges_e": {"Y": 1.73, "Sc": 1.64, "Pd": -1.09, "Sb": -0.59}, "charges_of_unlike_sites_e": {"Sb1": -0.54, "Sb2": -0.58, "Sb3": -0.45, "Sb4": -0.59, "Sb5": -0.69, "Sb6": -0.54, "Sb7": -0.7, "Sb8": -0.65}, "mean_basin_volumes_Å3": {"Y": 15.6, "Sc": 11.9, "Pd": 23.0, "Sb": 30.7}}, "structure": {"cell": {"a": 9.141, "b": 4.568, "c": 13.704, "beta": 109.43}, "sites": [["Y", "1a", 0, 0, 0], ["Y", "1a", 0.2501, 0, 0.4977], ["Y", "1a", 0.5021, 0, 0.9999], ["Y", "1b", 0.1239, 0.5, 0.7468], ["Sc", "1a", 0.7475, 0, 0.4961], ["Sc", "1b", 0.3764, 0.5, 0.2498], ["Sc", "1b", 0.6258, 0.5, 0.7464], ["Sc", "1b", 0.8751, 0.5, 0.2504], ["Pd", "1a", 0.1868, 0, 0.8734], ["Pd", "1a", 0.4413, 0, 0.3701], ["Pd", "1a", 0.6862, 0, 0.8671], ["Pd", "1a", 0.9303, 0, 0.3711], ["Pd", "1b", 0.0656, 0.5, 0.1323], ["Pd", "1b", 0.3227, 0.5, 0.6255], ["Pd", "1b", 0.568, 0.5, 0.1317], ["Pd", "1b", 0.8042, 0.5, 0.6183], ["Sb", "1a", 0.1257, 0, 0.251], ["Sb", "1a", 0.3794, 0, 0.7483], ["Sb", "1a", 0.6265, 0, 0.2506], ["Sb", "1a", 0.8687, 0, 0.7432], ["Sb", "1b", 0.2524, 0.5, 0.0034], ["Sb", "1b", 0.5023, 0.5, 0.4949], ["Sb", "1b", 0.7508, 0.5, 0.9987], ["Sb", "1b", 0.9941, 0.5, 0.4957]], "relaxed_in": "r²SCAN", "starting_structure": "a calculated one from the Open Quantum Materials Database"}, "ground_state": {"method": "r²SCAN", "program": "our DFT code", "energy_above_hull_meV_per_atom": 11, "magnetic_order": "none"}, "notes_on_the_results": {"notes": ["The remaining notes are on the crystal's structure and ground state.", "The ground state's band edges weren't searched for again with spin–orbit coupling, so its gap with that may be too wide.", "Without spin–orbit coupling, a narrow gap in r²SCAN of a compound of Sb, Te, Hg or Tl can be too wide as well as too narrow."]}, "run_times": {"this_property": ["Our DFT code, r²SCAN single point with Bader charges (24 atoms, 80 k-points): 22 s on 16 vCPUs (AMD EPYC)."]}}